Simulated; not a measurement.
{"formula": "MgGeN2", "space_group": "I-42d", "property": "point defect", "of": {"defect": "Ni on Mg's site"}, "method": {"name": "HSE06 supercell at one k-point, with the atoms held where r²SCAN left them after a search in PBEsol, and corrected for its size", "program": "VASP 6.6.1, with our DFT code for the band gap and the permittivities, and pydefect 0.10.1 for the correction", "known_error": "Twelve levels of V to Ni in five semiconductors, none an oxide or halide, lay 0.2 eV too near the valence band on average and up to 0.75."}, "notes": ["Charges from +2 to −2 were calculated, in a supercell of 80 atoms whose images lie 9.8 Å apart. There, at one mean-value k-point, away from Γ, VASP relaxed 24 defect structures with PBEsol, and then, with r²SCAN, the best at each charge that the defect held. A relaxation stops, often at its first step in the second functional, once it is predicted to gain under 4 meV more in the first or 8 meV in the second, and that gain is counted. One that runs out of steps may have up to 50 meV left. The size correction (after Kumagai and Oba) uses a static permittivity of 8.3 to 9.7 by axis.", "VASP then ran HSE06 on four of the defect's structures and on the perfect cell, with the atoms held. Those are the states that were stable in r²SCAN or might become so, with any other spin that lay lowest in PBEsol but that neither of the two could hold, and the hybrid hasn't tested any other charge. The valence-band top is the perfect cell's highest level, moved by r²SCAN's step from its k-point to the true top, and the gap of 4.0 eV is HSE06's by our DFT code.", "Where Ni has a partly filled d or f shell, its levels are less sure, since its structures and spins come from semilocal functionals, and a hybrid too can misplace such a shell.", "An electron that might trap itself beside it wasn't sought. Only the nearest neighbours are listed, so longer bonds may be left out.", "The remaining notes are on the crystal's structure and ground state.", "The gap in r²SCAN is typically 20 to 30% too narrow, by our tests."], "caution": "Some of these results are doubtful; see the notes after them.", "values": {"host_band_gap_eV": 3.96, "stable_charges": [1, 0, -1], "transition_levels": [{"charges": "+1/0", "above_valence_band_eV": 0.79, "below_conduction_band_eV": 3.17}, {"charges": "0/-1", "above_valence_band_eV": 3.46, "below_conduction_band_eV": 0.5}]}, "structure": {"cell": {"a": 4.681, "c": 8.559}, "sites": [["Mg", "4a", 0, 0, 0], ["Ge", "4b", 0, 0, 0.5], ["N", "8d", 0.2889, 0.25, 0.125]], "relaxed_in": "r²SCAN", "starting_structure": "a calculated one from the Alexandria database"}, "ground_state": {"method": "r²SCAN", "program": "our DFT code", "energy_above_hull_meV_per_atom": 27, "magnetic_order": "none"}, "notes_on_the_results": {"notes": ["As the Fermi level rises through the gap, the defect's charge goes from +1 to 0, then −1. (+1/0) lies 0.79 eV above the valence-band top and 3.17 eV below the conduction-band bottom. (0/−1) lies 3.46 eV above the valence-band top and 0.50 eV below the conduction-band bottom.", "Counting from the valence-band top, the study from r²SCAN's energies, in the same gap, has (+2/+1) at 0.04 eV; (+1/0) at 1.29 eV; (0/−1) at 3.38 eV.", "At a charge of 0, with two unpaired electrons and 88% of the atoms' spin on one Ni, it has 4 N at 2.01 to 2.05 Å, where Mg had 4 N at 2.08 Å. At a charge of −1, with one unpaired electron and 93% of the atoms' spin on one Ni, it has 4 N at 2.07 Å, where Mg had 4 N at 2.08 Å. At a charge of +1, with three unpaired electrons and 70% of the atoms' spin on one Ni, it has 4 N at 1.96 Å, where Mg had 4 N at 2.08 Å.", "HSE06 often makes so wide a gap too narrow, by a few tenths of an eV or, in the widest, by over 2 eV, so levels may lie further from one edge or both than is given, and one just inside the true gap may be missed.", "The remaining notes are on the crystal's structure and ground state.", "The crystal lies 27 meV per atom above another structure of this formula, one from the Materials Project in space group Pna2_1."]}, "run_times": {"this_property": ["Our DFT code, r²SCAN single point (8 atoms, 5×5×5 k-mesh): 5 s on 4 vCPUs (AMD EPYC).", "Our DFT code, HSE06 single point with band energies (8 atoms, 75 k-points, bands at 2 k-points): 18 s on 16 vCPUs (AMD EPYC).", "Our DFT code, r²SCAN single point with band energies (8 atoms, 6×6×6 k-mesh, bands at 4 k-points): 6 s on 4 vCPUs (AMD EPYC).", "Our DFT code, r²SCAN DFPT Γ-point phonons, permittivity and Born charges with their ground state (8 atoms, 5×5×5 k-mesh, further k-points of its own for the field's response): 35 s on 4 vCPUs (AMD EPYC).", "pydefect, finite-size charge corrections, 27 runs: 2 to 3 s each on 4 vCPUs, summing to 60 s.", "Its runs, timed or not, include those on the perfect crystal, and the semilocal search for the defect's structures."]}}